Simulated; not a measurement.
{"formula": "NaOs2F11", "space_group": "I4/mcm", "property": "relaxed structure and formation energy", "method": {"name": "r²SCAN", "program": "dft", "known_error": "On oxides and halides in our tests, it missed measured formation enthalpies by 0.07 eV per atom and volumes by 1% on average. Its competing phases and elements may have used any of our builds. Put on one zero, their energies agreed within 0.13 meV per atom in nine of ten, but about one magnetic run in fifty ended in another state."}, "notes": ["A learned potential took the relaxation's first steps, and DFT finished it. No distortion of lower symmetry was looked for, except any that an order of spins or orbitals brings, so the crystal may be unstable against one.", "The values with spin–orbit coupling rest on a further run, with no atom moved and the spins started along c. All the others leave it out.", "The hull is built from a list of measured and predicted phases of these elements, in the same method. Most of those were relaxed by a learned potential and then loosely by DFT, which in a few left the potential's cell as it was.", "In our tests the cohesive energies of 22 transition metals missed by 0.4 eV per atom on average, and a compound carries its elements' errors in proportion.", "A label such as F1 counts that element's sites, in the structure's order.", "The formation energy is relative to bcc Na, hcp Os and F₂ molecules.", "Our list of phases has no other structure of this formula, so none was compared.", "With spin–orbit coupling a gap in r²SCAN is usually too narrow, so it needn't be nearer the real one than the gap without.", "The magnetic orders were compared without spin–orbit coupling, which is strong on Os, and can change which is lowest.", "r²SCAN can choose the wrong magnetic order, or give one to a crystal that really has none."], "caution": "Some of these results are doubtful; see the notes after them.", "structure": {"cell": {"a": 8.987, "c": 10.455}, "sites": [["Na", "4a", 0, 0, 0.25], ["Os", "8h", 0.159, 0.659, 0], ["F", "4d", 0, 0.5, 0], ["F", "8h", 0.3025, 0.8025, 0], ["F", "32m", 0.0556, 0.2351, 0.3727]], "relaxed_in": "r²SCAN", "before_relaxation": {"source": "a calculated one from the Alexandria database", "space_group": "I4/mcm", "cell": {"a": 9.206, "c": 10.595}, "sites": [["Na", "4a", 0, 0, 0.25], ["Os", "8h", 0.1583, 0.6583, 0], ["F", "4d", 0, 0.5, 0], ["F", "8h", 0.3005, 0.8005, 0], ["F", "32m", 0.0551, 0.2375, 0.3727]]}}, "values": {"formation_energy_eV_per_atom": -2.151, "energy_above_hull_meV_per_atom": 23, "cohesive_energy_eV_per_atom": 4.08, "band_gap_eV": 1.91, "gap_is_direct": true, "least_direct_gap_eV": 1.91, "density_g_per_cm3": 4.82, "volume_Å3_per_atom": 15.08, "magnetic_order": "antiferromagnetic", "kind_of_order_is_decided_in_this_method": true, "net_moment_μB_per_formula_unit": 0.0, "formation_energy_with_spin_orbit_eV_per_atom": -2.154, "band_gap_with_spin_orbit_eV": 1.65, "dimensions_of_bonding": 3, "is_polar": false, "nearest_neighbours_Å": {"Os–F": 1.82, "Na–F": 2.52}, "neighbours": {"Na": "8 F at 2.52 Å", "Os": "6 F (1 at 1.82, 4 at 1.88 and 1 at 2.02 Å) [OsF₆ octahedron, uneven bonds]", "F1": "2 Os at 2.02 Å (180° apart)", "F2": "1 Os at 1.82 Å", "F3": "1 Os at 1.88 Å and 1 Na at 2.52 Å"}, "lowest_mixture_of_other_formulas": [{"formula": "NaOsF6", "space_group": "R-3", "share_of_atoms": 0.571, "formation_energy_eV_per_atom": -2.353, "structure_is_by_analogy": true}, {"formula": "OsF5", "space_group": "P2_1/c", "share_of_atoms": 0.429, "formation_energy_eV_per_atom": -1.936, "structure_is_from": "the Materials Project"}], "energy_above_that_mixture_meV_per_atom": 23}, "notes_on_the_results": {"notes": ["Through its 8 F, Na shares corners with 8 Os. Through its 6 F, Os shares corners with 4 Na and 1 Os (Os–F–Os 180°).", "The band gap is direct, at Γ.", "Without a U, the gap in r²SCAN of a compound with moments on an open d shell can be several times too narrow."]}, "run_times": {"relaxation_and_ground_state": ["The learned potential PET-MAD, first guess at the structure, which DFT may not use (28 atoms): 13 s on 4 vCPUs (Intel Xeon).", "r²SCAN single point, 8 runs: from 20 s (28 atoms, 16 k-points, light settings) to 47 s (56 atoms, 8 k-points, spin-polarised, light settings) on 4 vCPUs (Intel Xeon), summing to 4.6 min.", "r²SCAN single point, 6 runs (spin-polarised): from 10 s (56 atoms, 8 k-points, light settings) to 53 s (28 atoms, 108 k-points) on 16 vCPUs (Intel Xeon), summing to 2.2 min.", "r²SCAN relaxation, 2 runs (28 atoms, 3×3×3 k-mesh, spin-polarised): 17 s (6 steps) and 36 s (5 steps) on 16 vCPUs (Intel Xeon).", "r²SCAN single point with band energies, 3 runs (28 atoms, spin-polarised): from 14 s (16 k-points, bands at 11 k-points) to 1.7 min (108 k-points, bands at 55 k-points) on 16 vCPUs (Intel Xeon), summing to 2.5 min.", "r²SCAN+SOC single point with band energies, 2 runs (28 atoms, 16 k-points): 45 s (bands at 11 k-points) and 72 s (with a search for the band edges over many further k-points) on 16 vCPUs (Intel Xeon).", "Together these used 2.3 vCPU-hours."]}}